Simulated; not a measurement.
{"formula": "ZrCuZn3", "space_group": "P2_1/m", "property": "optical response and colour of a metal", "method": {"name": "r²SCAN", "program": "dft", "known_error": "In our tests on 21 metals, its reflectance near 633 nm missed the measured one by 4 percentage points in the median, but by 19 to 28 in copper, TiN and AuAl₂, and in an earlier test by 38 in VN."}, "notes": ["The spectrum is that of independent particles, without local fields or spin–orbit coupling. The free electrons' damping isn't calculated, but taken as 0.1 eV. The transitions between bands are smeared by 0.1 eV, and their lifetimes, which would smooth peaks and dips, are left out.", "A reflectance is a flat surface's at normal incidence, and the colour is that of its mirror reflection in daylight. They and ε are means over polarisations. The film is free-standing and has that mean ε, and the sunlight is AM1.5G. The sphere is far smaller than the wavelength, and a value for a range is a mean over photon energy.", "r²SCAN puts the filled d bands of Cu too high, so any transitions from them begin too low, in a true metal by some tenths of an eV.", "The lowest plasmon is taken as the first energy at which ε₁ rises through zero with an ε₂ under 2, or under 5 if that zero is sharp. The strongest peak of energy loss can lie far higher. Over 8 eV ε₁ often grazes zero, so the plasmon can be many eV wide, and another zero could have counted. Its energy hasn't been tested against measurement."], "structure": {"cell": {"a": 5.914, "b": 4.064, "c": 6.63, "beta": 107.99}, "sites": [["Zr", "2e", 0.1658, 0.25, 0.2013], ["Cu", "2e", 0.81, 0.25, 0.448], ["Zn", "2e", 0.1548, 0.25, 0.7704], ["Zn", "2e", 0.4913, 0.25, 0.626], ["Zn", "2e", 0.6389, 0.25, 0.0332]], "relaxed_in": "r²SCAN", "starting_structure": "a calculated one from the Alexandria database"}, "values": {"unscreened_plasma_energy_of_free_electrons_eV": 3.63, "least_unscreened_plasma_energy_over_polarisations_eV": 2.98, "polarisation_of_plasmon_and_onset": "in the direction in which the crystal conducts best", "lowest_plasmon_eV": 14.21, "interband_onset_eV": null, "reflectance_percent": {"450 nm": 47, "550 nm": 49, "633 nm": 54, "650 nm": 55}, "permittivity_at_633_nm": {"ε1": -2.8, "ε2": 17}, "interband_ε2": {"0.5 eV": 81, "0.75 eV": 59, "1 eV": 44, "1.25 eV": 34, "1.5 eV": 23, "2 eV": 16, "3 eV": 15, "5 eV": 10}, "plasmonic_quality_−ε1/ε2_at_633_nm": 0.17, "colour_CIELAB": {"L*": 76, "a*": 3, "b*": 3, "C*": 4}, "sunlight_absorbed_by_an_opaque_piece_percent": 41, "daylight_through_a_10_nm_film_percent": 29, "width_of_hyperbolic_range_eV": 0.0, "absorption_of_a_small_sphere_in_water_um2_per_um3": {"400 to 700 nm": 16, "700 to 1350 nm": 5.2}, "mean_interband_ε2_from_800_to_2500_nm": 46}, "ground_state": {"method": "r²SCAN", "program": "dft", "energy_above_hull_meV_per_atom": 68, "magnetic_order": "none"}, "notes_on_the_results": {"notes": ["The free electrons' plasma energy is 3.63 eV (4.6 along b, 3.1 at 33° from c and 3.0 at 15° from a). The plasmon is given for light polarised in the direction in which the crystal conducts best. That polarisation's ε₁ first rises through zero at 2.14 eV, but with an ε₂ of 12 that is too damped to count as a plasmon. The lowest zero that is sharp, or has little loss, is the plasmon at 14.21 eV.", "For light polarised in the direction in which the crystal conducts best, the ε₂ of the transitions between bands is already over 1 at 0.3 eV, the lowest energy that is looked at, so no onset is given. A clear window, in which it stays under 1 just above the plasmon, is looked for only where the plasmon lies under 5 eV.", "At 633 nm, depending on the polarisation, the reflectance runs from 49 to 58%, a contrast of 10 points by the unrounded values.", "The absorption of a small sphere of it in water has no strong, clear peak between 0.5 and 5 eV, but rises to 53 μm² per μm³ by 5 eV. The sphere's plasmon needs ε₁ near −3.5 and a small ε₂.", "From 2.14 eV to 4.31 eV, ε₁ is negative for one polarisation and positive for another, and that is the widest of several such stretches. But to count as hyperbolic it has to be larger in size than ε₂ in both, and no such range is 0.05 eV wide. Within that stretch it comes nearest at 3.44 eV, where ε is −3.7 + 14i perpendicular to the bc plane and 3.1 + 13i along b."]}, "run_times": {"this_property": ["r²SCAN single point with independent-particle optics (10 atoms, 420 k-points, 210-point k-mesh for the optics, 127 bands, k·p interpolation between the k-points): 37 s on 16 vCPUs (AMD EPYC)."]}}